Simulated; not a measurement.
{"formula": "C4H14N2O10Te2V2", "space_group": "P-1", "property": "relaxed structure and formation energy", "method": {"name": "r²SCAN+U+rVV10 (U = 1 eV on V)", "program": "dft", "known_error": "On molecular and organic crystals with hydrogen in our tests, none with a Hubbard U, it put 14 formation energies 0.1 eV per atom below their measured enthalpies, and made volumes 5% too small, on average. Its competing phases and elements may have used any of our builds. Put on one zero, their energies agreed within 0.13 meV per atom in nine of ten, but about one magnetic run in fifty ended in another state."}, "notes": ["The values with spin–orbit coupling rest on a further run, with no atom moved. All the others leave it out.", "The hull is built from a list of measured and predicted phases of these elements, in the same method. Most of those were relaxed by a learned potential and then loosely by DFT, which in a few left the potential's cell as it was.", "The energies of the metals with a U, and of O₂, F₂ and Cl₂, each have a shift that is fitted to measured formation enthalpies.", "The formation energy leaves out zero-point energy, which matters with so much hydrogen, and in our tests those of compounds rich in N–H bonds lay 0.06 to 0.19 eV per atom below their measured enthalpies.", "An organic compound can lie far above the hull and still keep, since its bonds change only over high barriers.", "The groups are judged by their atoms' distances, and leave out bonds to metals.", "A label such as H1 counts that element's sites, in the structure's order.", "Another structure of this formula may hold other molecules, as an isomer does, and then isn't a form of the same compound.", "In our tests on oxides, the gap in r²SCAN with a U missed measured ones by 0.5 eV on average, and was about as often too wide as too narrow."], "caution": "Some of these results are doubtful; see the notes after them.", "structure": {"cell": {"a": 5.602, "b": 6.364, "c": 9.428, "alpha": 84.09, "beta": 84.74, "gamma": 80.18}, "sites": [["N", "2i", 0.2008, 0.1706, 0.1644], ["H", "2i", 0.1192, 0.1401, 0.0764], ["H", "2i", 0.0819, 0.286, 0.2183], ["H", "2i", 0.2311, 0.0328, 0.2316], ["H", "2i", 0.2372, 0.4906, 0.9735], ["H", "2i", 0.3305, 0.5858, 0.1255], ["H", "2i", 0.4601, 0.7614, 0.7945], ["H", "2i", 0.4691, 0.8628, 0.9601], ["V", "2i", 0.1738, 0.2556, 0.7139], ["C", "2i", 0.3861, 0.4736, 0.0435], ["C", "2i", 0.4323, 0.2479, 0.114], ["O", "2i", 0.0319, 0.8283, 0.3905], ["O", "2i", 0.1218, 0.1526, 0.877], ["O", "2i", 0.1414, 0.5246, 0.7102], ["O", "2i", 0.3433, 0.4543, 0.4263], ["O", "2i", 0.4845, 0.1515, 0.6556], ["Te", "2i", 0.3226, 0.7194, 0.5063]], "relaxed_in": "r²SCAN+U+rVV10 (U = 1 eV on V)", "before_relaxation": {"source": "a measured one from the Crystallography Open Database", "space_group": "P-1", "cell": {"a": 5.649, "b": 6.348, "c": 9.661, "alpha": 84.86, "beta": 85.38, "gamma": 81.28}, "sites": [["N", "2i", 0.2003, 0.1758, 0.1669], ["H", "2i", 0.1099, 0.1684, 0.0891], ["H", "2i", 0.1114, 0.2718, 0.2285], ["H", "2i", 0.2324, 0.0379, 0.2142], ["H", "2i", 0.2592, 0.4783, 0.979], ["H", "2i", 0.3355, 0.5799, 0.1091], ["H", "2i", 0.4783, 0.7377, 0.8026], ["H", "2i", 0.4779, 0.847, 0.9444], ["V", "2i", 0.1697, 0.2467, 0.7176], ["C", "2i", 0.3862, 0.4746, 0.0414], ["C", "2i", 0.431, 0.2537, 0.1179], ["O", "2i", 0.0535, 0.8348, 0.3782], ["O", "2i", 0.1361, 0.1369, 0.8763], ["O", "2i", 0.14, 0.5101, 0.722], ["O", "2i", 0.3425, 0.4514, 0.4274], ["O", "2i", 0.476, 0.144, 0.6482], ["Te", "2i", 0.3274, 0.7223, 0.4955]]}}, "values": {"formation_energy_eV_per_atom": -0.91, "energy_above_hull_meV_per_atom": 170, "band_gap_eV": 3.25, "gap_is_direct": false, "least_direct_gap_eV": 3.31, "density_g_per_cm3": 3.07, "volume_Å3_per_atom": 9.66, "magnetic_order": "none", "formation_energy_with_spin_orbit_eV_per_atom": -0.907, "band_gap_with_spin_orbit_eV": 3.24, "least_direct_gap_with_spin_orbit_eV": 3.3, "covalent_groups_of_non_metals_per_formula_unit": {"C4H14N2": 1, "Te2O6": 1}, "dimensions_of_bonding": 1, "is_polar": false, "nearest_neighbours_Å": {"N–H": 1.03, "H–C": 1.09, "V–O": 1.63, "O–Te": 1.9}, "neighbours": {"N": "3 H (2 at 1.03 and 1 at 1.04 Å) and 1 C at 1.49 Å", "H1": "1 N at 1.03 Å, facing 1 O at 1.87 Å (N–H···O 148°)", "H2": "1 N at 1.04 Å, facing 1 O at 1.72 Å (N–H···O 172°)", "H3": "1 N at 1.03 Å, facing 1 O at 2.11 Å (N–H···O 139°)", "H4, H5, H6 and H7": "1 C at 1.09 to 1.10 Å", "V": "4 O at 1.63 to 1.81 Å [VO₄ tetrahedron, uneven bonds]", "C1": "2 H at 1.09 and 1.10 Å (108° apart) and 2 C at 1.51 and 1.52 Å (C–C–C 110°)", "C2": "2 H at 1.09 Å (108° apart), 1 N at 1.49 Å and 1 C at 1.51 Å (N–C–C 111°)", "O1 and O5": "1 V at 1.76 to 1.81 Å and 1 Te at 1.98 to 2.03 Å (V–O–Te 125 to 143°)", "O2": "1 V at 1.63 Å", "O3": "1 V at 1.69 Å and 1 Te at 2.42 Å (V–O–Te 119°)", "O4": "2 Te at 1.90 and 2.12 Å (103° apart)", "Te": "5 O (4 at 1.90 to 2.12 and 1 at 2.42 Å)"}, "lowest_mixture_of_other_formulas": [{"formula": "V(OH)3", "space_group": "R-3", "share_of_atoms": 0.412, "formation_energy_eV_per_atom": -1.631, "structure_is_by_analogy": true}, {"formula": "NH4HCO3", "space_group": "Pccn", "share_of_atoms": 0.294, "formation_energy_eV_per_atom": -0.981, "structure_is_from": "the Materials Project"}, {"formula": "NH4CH2O2N", "space_group": "Ibam", "share_of_atoms": 0.162, "formation_energy_eV_per_atom": -0.74, "structure_is_from": "the Materials Project"}, {"formula": "C", "share_of_atoms": 0.073}, {"formula": "Te", "share_of_atoms": 0.059}], "energy_above_that_mixture_meV_per_atom": 170}, "measured": ["Measured at 100 K: a = 5.649 Å, b = 6.348 Å, c = 9.661 Å, α = 84.86°, β = 85.38° and γ = 81.28° (Chang et al., Inorganic Chemistry, 2010; COD 4315628). The relaxed volume is 3.5% smaller. In the measured cell, the relaxed fractional coordinates put every atom but H within 0.17 Å of its measured place, and every H within 0.23 Å. A measured place of H is often rough, above all where it was found with X-rays, which hardly see H and put it too near the atom that it is bonded to.", "Measured: volume 10.01 Å³/atom (100 K, diffraction)."], "notes_on_the_results": {"notes": ["DFT reaches this structure both by itself and after a learned potential has taken the relaxation's first steps. No distortion of lower symmetry was looked for, except any that an order of spins or orbitals brings, so the crystal may be unstable against one.", "Through its 4 O, V shares corners with 3 Te. Through its 5 O, Te shares an edge with 1 Te, and corners with 3 V. That count leaves out N and C.", "The strongest bonds, judged by their lengths, form chains and separate C₄H₁₄N₂ groups, and the shortest contact between those is H–O at 1.72 Å. Between atoms other than H it is N–O at 2.76 Å.", "The formation energy is relative to N₂ molecules, H₂ molecules, V's fitted energy, graphite, O₂'s fitted energy and trigonal Te.", "Another structure of this formula, a measured one (COD 4507746) in space group P2_1/c, lies 5 meV per atom above the crystal, which counts as a tie, and has nearly the same volume.", "The relaxed crystal is itself among the listed phases, and the Materials Project or the COD lists a sample in its space group.", "No moments survive from a start with parallel spins.", "Occupations of the d shells' natural orbitals, out of 1 for each spin, with U = 1 eV on V: V, 0.37, 0.36, 0.32, 0.29, 0.28 in both spins.", "The band gap is indirect, from a point near k = (0.4, 0.03, 0.18) to a point near k = (0.41, 0.53, 0.07). The least direct gap lies at a point near k = (0.36, −0.03, 0.06). Here k is in the reciprocal axes of the conventional cell."]}, "run_times": {"relaxation_and_ground_state": ["The learned potential PET-OMat, first guess at the structure, which DFT may not use (34 atoms): 18 s on 4 vCPUs (AMD EPYC).", "r²SCAN+U+rVV10 single point, 3 runs (34 atoms): from 5 s (18 k-points) to 11 s (32 k-points, spin-polarised) on 16 vCPUs (AMD EPYC), summing to 26 s.", "r²SCAN+U+rVV10 relaxation, 5 runs (34 atoms): from 9 s (32 k-points, 2 steps) to 47 s (32 k-points, 19 steps) on 16 vCPUs (AMD EPYC), summing to 1.9 min.", "r²SCAN+U+rVV10 single point with band energies, 3 runs (34 atoms, 120 k-points): from 21 s (bands at 30 k-points) to 24 s (bands at 53 k-points) on 16 vCPUs (AMD EPYC), summing to 69 s.", "r²SCAN+U+rVV10+SOC single point with band energies (34 atoms, 18 k-points, bands at 17 k-points): 96 s on 16 vCPUs (AMD EPYC).", "Together these used 83 vCPU-minutes."]}}